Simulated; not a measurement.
{"formula": "GdVO4", "space_group": "I4_1/a", "property": "relaxed structure and formation energy", "method": {"name": "r²SCAN", "program": "dft", "known_error": "On oxides and halides in our tests, it missed measured formation enthalpies by 0.07 eV per atom and volumes by 1% on average. Its competing phases and elements may have used any of our builds. Put on one zero, their energies agreed within 0.13 meV per atom in nine of ten, but about one magnetic run in fifty ended in another state."}, "notes": ["A learned potential took the relaxation's first steps, and DFT finished it. No distortion of lower symmetry was looked for, except any that an order of spins or orbitals brings, so the crystal may be unstable against one.", "The hull is built from a list of measured and predicted phases of these elements, in the same method. Most of those were relaxed by a learned potential and then loosely by DFT, which in a few left the potential's cell as it was.", "In our tests the cohesive energies of 22 transition metals missed by 0.4 eV per atom on average, and a compound carries its elements' errors in proportion.", "The formation energy is relative to ferromagnetic hcp Gd, bcc V and O₂ molecules.", "In a wide-gap oxide of Ti, V, Nb, Ta, Mo or W, the gap in r²SCAN is typically 0 to 15% below the measured edge of absorption, by our tests.", "r²SCAN can choose the wrong magnetic order, or give one to a crystal that really has none."], "structure": {"origin_choice": 2, "cell": {"a": 5.071, "c": 11.374}, "sites": [["Gd", "4a", 0, 0.25, 0.125], ["V", "4b", 0, 0.25, 0.625], ["O", "16f", 0.1409, 0.0016, 0.2952]], "relaxed_in": "r²SCAN", "before_relaxation": {"source": "a guess, made by putting other elements into another crystal's structure, and relaxing or resizing it with learned potentials", "space_group": "I4_1/a", "origin_choice": 2, "cell": {"a": 5.069, "c": 11.396}, "sites": [["Gd", "4a", 0, 0.25, 0.125], ["V", "4b", 0, 0.25, 0.625], ["O", "16f", 0.1425, 0.002, 0.2946]]}}, "values": {"formation_energy_eV_per_atom": -3.229, "energy_above_hull_meV_per_atom": 22, "cohesive_energy_eV_per_atom": 6.57, "band_gap_eV": 3.26, "gap_is_direct": true, "least_direct_gap_eV": 3.26, "density_g_per_cm3": 6.18, "volume_Å3_per_atom": 12.18, "magnetic_order": "antiferromagnetic", "kind_of_order_is_decided_in_this_method": true, "net_moment_μB_per_formula_unit": 0.0, "dimensions_of_bonding": 3, "is_polar": false, "nearest_neighbours_Å": {"V–O": 1.72, "Gd–O": 2.39}, "neighbours": {"Gd": "8 O (4 at 2.39 and 4 at 2.42 Å) [GdO₈ triangular dodecahedron]", "V": "4 O at 1.72 Å [VO₄ tetrahedron, angles 106 to 116°]", "O": "1 V at 1.72 Å and 2 Gd at 2.39 and 2.42 Å"}, "shortest_distances_of_other_pairs_Å": {"Gd–V": 3.59, "Gd–Gd": 3.81, "V–V": 3.81}, "lowest_mixture_of_other_formulas": [{"formula": "Gd5V2O12", "space_group": "C2", "share_of_atoms": 0.633, "formation_energy_eV_per_atom": -3.429, "structure_is_by_analogy": true}, {"formula": "V2O5", "space_group": "P4/n", "share_of_atoms": 0.35, "formation_energy_eV_per_atom": -2.478, "structure_is_from": "our own calculations"}, {"formula": "O2", "space_group": "C2/m", "share_of_atoms": 0.017, "formation_energy_eV_per_atom": -0.028, "structure_is_from": "the Materials Project"}], "energy_above_that_mixture_meV_per_atom": -189}, "measured": ["Measured on GdVO4 (I41/amd): density 5.47 g/cm³ (single crystal).", "Measured on GdVO4 (I41/amd): volume 13.63 Å³/atom (diffraction).", "Measured on GdVO4 (I41/amd): volume 13.86 Å³/atom (293 K, diffraction)."], "notes_on_the_results": {"notes": ["Through its 8 O, Gd shares edges with 4 Gd, and corners with 8 V. Through its 4 O, V shares corners with 8 Gd.", "The crystal lies 22 meV per atom above another structure of this formula, a measured one (COD 1527824) in space group I4_1/amd. That structure has a formation energy of −3.251 eV per atom and 13.7 Å³ per atom, and is listed with 12 atoms in its primitive cell. On its own mesh of k-points, that structure's gap is 3.4 eV in r²SCAN (a full calculation may find another magnetic order, and a gap that differs by about 1 eV).", "The V₂O₅ in the mixture lies 12 meV per atom below a measured form, which is in space group Pmmn (COD 2020756).", "The relaxed crystal is itself among the listed phases, one built by analogy with a form of GdTaO₄.", "The band gap is direct, at Γ."]}, "run_times": {"relaxation_and_ground_state": ["The learned potential PET-OMat, first guess at the structure, which DFT may not use (12 atoms): 10 s on 4 vCPUs (AMD EPYC).", "r²SCAN single point, 8 runs (spin-polarised): from 7 s (12 atoms, 64 k-points, light settings) to 28 s (12 atoms, 256 k-points) on 4 vCPUs (AMD EPYC), summing to 1.8 min.", "r²SCAN single point, 3 runs (24 atoms, spin-polarised, light settings): from 9 s (32 k-points) to 10 s (36 k-points) on 16 vCPUs (AMD EPYC), summing to 29 s.", "r²SCAN relaxation (12 atoms, 75 k-points, spin-polarised, 6 steps): 7 s on 16 vCPUs (Intel Xeon).", "r²SCAN single point with band energies (12 atoms, 256 k-points, bands at 80 k-points, spin-polarised): 18 s on 16 vCPUs (AMD EPYC).", "r²SCAN single point with band energies (12 atoms, 256 k-points, bands at 3 k-points, spin-polarised): 24 s on 4 vCPUs (AMD EPYC).", "Together these used 24 vCPU-minutes."]}}